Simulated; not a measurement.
{"formula": "La2Mg4RhIr", "space_group": "Amm2", "property": "Mössbauer parameters", "of": {"nucleus": "193Ir"}, "method": {"name": "r²SCAN", "program": "dft", "known_error": "These runs use's own PAW data, which differ from the ground state's."}, "notes": ["Spin–orbit coupling is left out, which can move the gradients at and beside Ir. In our tests it moved some heavy elements' by next to nothing, and Bi's in Bi₂Se₃ by over half.", "Where the asymmetry is near 1, the signs and Vzz's axis say little."], "structure": {"cell": {"a": 8.328, "b": 4.288, "c": 10.283}, "sites": [["La", "2a", 0, 0, 0], ["La", "2b", 0.5, 0, 0.1169], ["Mg", "4c", 0.1947, 0, 0.7148], ["Mg", "4c", 0.3063, 0, 0.3966], ["Rh", "2a", 0, 0, 0.2681], ["Ir", "2b", 0.5, 0, 0.8313]], "relaxed_in": "r²SCAN", "starting_structure": "a calculated one from the Open Quantum Materials Database"}, "values": {"sites": {"Ir": {"isomer_shift_mm_per_s": 1.8, "quadrupole_splitting_mm_per_s": 4.7, "Vzz_1e21_V_per_m2": 27.4, "asymmetry": 0.85, "Vzz_axis": "along c (towards a neighbouring La)"}}}, "ground_state": {"method": "r²SCAN", "program": "dft", "energy_above_hull_meV_per_atom": 5, "magnetic_order": "none"}, "notes_on_the_results": {"notes": ["The parameters are for atoms at rest. Velocities are for the γ ray of 73 keV. The splitting has the sign of eQVzz, for the ground level's tabulated quadrupole moment Q of +751 mb (Stone, IAEA, INDC(NDS)-0833, 2021).", "By Löwdin's projections in the DFT code, Ir's d orbitals hold 8.51 electrons, and dxy + dx²−y² − (dxz + dyz)/2 − dz² is +0.10, with z along the axis of Vzz. These counts move charge from anions to cations, so they compare only between sites with like neighbours, and to about 0.03 electron. A positive imbalance makes Vzz more positive, but uneven p orbitals, which aren't counted, often outweigh it.", "The isomer shift is against Ir metal, from the density at the nucleus by a straight line that is fitted to the measured shifts of 7 sites. So few sites make the known error itself unsure, and five of them are complex ions, which we calculated in salts of our own choice."]}, "run_times": {"this_property": ["r²SCAN single point with electric field gradients (8 atoms, 2,240 k-points): 5.8 min on 4 vCPUs (Intel Xeon).", "r²SCAN single point with electric field gradients on a coarser k-mesh as a check (8 atoms, 1,024 k-points): 95 s on 4 vCPUs (Intel Xeon).", "r²SCAN single point (8 atoms, 480 k-points): 50 s on 4 vCPUs (AMD EPYC).", "Together these used 33 vCPU-minutes."]}}